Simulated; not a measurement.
{"formula": "Rb2YbTe2", "space_group": "Ibam", "property": "orbital make-up of the electronic states", "method": {"name": "r²SCAN+rVV10, with Löwdin's projections of the states", "program": "our DFT code", "known_error": "In our tests on 61 crystals, our DFT code and VASP agreed within 0.05 eV on a centre and 1 point on a share nine times in ten, but another choice of orbitals often changes a share by 10 to 60% of itself, and typically moves a centre by 0.1 eV, or by 0.3 for an early metal's d and 0.7 for a metal's p."}, "notes": ["Our DFT code projects the states on free atoms' orbitals, made orthogonal by Löwdin's method, and our own script averages over energy, so counts and shares are approximate.", "A shell's centre is the mean energy of the middle 80% of its filled states, over all its element's atoms, and its marks are the means around their 10% and 90% points. Its count includes its share of the bonds, so a formally empty shell has one too.", "Energies are from the valence-band top, and states are counted down to −12 eV, or −17 for Rb 4p, Yb 5d, Te 5s and Te 5p. A shell may have gaps between its marks, so its centre is a mean and needn't be a level. Weight in a distant band can pull a mark far out, and the centre too.", "The shares of the highest filled and the lowest empty state are means over any states that are degenerate with them. Those within 0.3 eV can differ, since a flatter band nearby can outweigh that state.", "The d shell of Yb is wide enough to take in part of the neighbours' states, so its weight in the filled states can be too high.", "These states are calculated without spin–orbit coupling, which would split Rb 4p, Te 5p and Yb 4f, and could mix or swap the make-up of the band edges.", "The remaining notes are on the crystal's structure and ground state.", "r²SCAN binds trivalent Yb too weakly, by about 0.6 eV for each Yb atom beyond its usual error, and divalent YbCl₂ by 0.4, in our tests against measurement.", "r²SCAN puts ytterbium's filled 4f states too high, so the real gap may be much wider than r²SCAN's.", "The ground state's two gaps alone don't show whether spin–orbit coupling has inverted the bands.", "With spin–orbit coupling a gap in r²SCAN+rVV10 is usually too narrow, unless the bands are inverted, so it needn't be nearer the real one than the gap without."], "caution": "Some of these results are doubtful; see the notes after them.", "structure": {"cell": {"a": 8.217, "b": 14.612, "c": 7.435}, "sites": [["Rb", "8j", 0.153, 0.354, 0], ["Yb", "4a", 0, 0, 0.25], ["Te", "8j", 0.2138, 0.1091, 0]], "relaxed_in": "r²SCAN+rVV10", "starting_structure": "a calculated one from the Open Quantum Materials Database"}, "values": {"filled_shells": {"Rb 4p": {"electrons_per_atom": 6.0, "centre_eV": -13.14, "lower_mark_eV": -13.3, "upper_mark_eV": -13.1}, "Yb 5d": {"electrons_per_atom": 1.6, "centre_eV": null, "lower_mark_eV": null, "upper_mark_eV": -2.7}, "Yb 4f": {"electrons_per_atom": 13.9, "centre_eV": -0.05, "lower_mark_eV": -0.1, "upper_mark_eV": 0.0}, "Te 5s": {"electrons_per_atom": 1.7, "centre_eV": -11.5, "lower_mark_eV": -11.9, "upper_mark_eV": -11.4}, "Te 5p": {"electrons_per_atom": 4.9, "centre_eV": -3.07, "lower_mark_eV": -3.9, "upper_mark_eV": -2.7}}, "shares_within_0.3_eV_of_the_valence_band_top_percent": {"Yb 4f": 99}, "shares_within_0.3_eV_of_the_conduction_band_bottom_percent": {"Te 5s": 20, "Yb 4f": 11, "Yb 5d": 5, "Te 5p": 2, "the rest": 62}, "shares_of_the_highest_filled_state_percent": {"Yb 4f": 99}, "shares_of_the_lowest_empty_state_percent": {"Te 5s": 20, "Yb 4f": 18, "Yb 5d": 2, "the rest": 59}}, "ground_state": {"method": "r²SCAN+rVV10", "program": "our DFT code", "energy_above_hull_meV_per_atom": 77, "magnetic_order": "none"}, "notes_on_the_results": {"notes": ["Part of Yb 5d lies far down, among the s bands, which pull its lower mark down to −11.7 eV, and can pull its centre too, which comes out at −4.69 eV, so neither is given as a value.", "The highest energy at which Rb 4p holds most of the states is −13.02 eV, and the next band begins 1.15 eV above that.", "The rest of the states lies in shells that aren't named, such as most elements' outer s, or in no orbital, as between the atoms. At the conduction-band bottom it is so large that the named shells are a poor description. Most metals' empty p shells aren't projected on, so their neighbours' counts and shares take in part of that weight."]}, "run_times": {"this_property": ["Our DFT code, r²SCAN+rVV10 single point with density of states (10 atoms, 5×5×5 k-mesh, 9×9×9 k-mesh for the density of states): 74 s on 16 vCPUs (Intel Xeon)."]}}